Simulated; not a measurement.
{"formula": "LaCrO4Cl", "space_group": "C2/m", "property": "spin–orbit splittings at the band edges", "method": {"name": "r²SCAN with spin–orbit coupling", "program": "dft", "known_error": "In our tests on 11 semiconductors with no atom heavier than tellurium, r²SCAN's split-off energies were typically 5% under the measured ones (in Carrier and Wei, arXiv:cond-mat/0403409), while its gaps are usually too narrow, and its spin splittings have had only one test against measurement (Sakano et al., arXiv:1205.3005)."}, "notes": ["The bands, and so the gap, were made self-consistent with spin–orbit coupling, with no atom moved.", "The crystal has an inversion, which with time reversal keeps every level twofold, so no band's spins are split.", "Coordinates of k are in the reciprocal axes of the conventional cell.", "The remaining notes are on the crystal's structure and ground state.", "The gap in r²SCAN is typically 20 to 30% too narrow, by our tests."], "values": {"r²SCAN_gap_without_the_coupling_eV": 2.01, "r²SCAN_gap_with_the_coupling_eV": 2.0, "valence_top_at": "Γ", "conduction_bottom_at": "zone-boundary point k = (0, 0, 0.5)", "valence_spin_splitting_meV": 0, "valence_spin_splitting_coefficient_α_eV_Å": 0, "conduction_spin_splitting_meV": 0, "conduction_spin_splitting_coefficient_α_eV_Å": 0}, "structure": {"cell": {"a": 10.295, "b": 7.448, "c": 6.84, "beta": 104.2}, "sites": [["La", "4i", 0.2257, 0, 0.1276], ["Cr", "4i", 0.3631, 0, 0.7373], ["Cl", "4i", 0.0216, 0, 0.7603], ["O", "4i", 0.2863, 0, 0.501], ["O", "4i", 0.477, 0, 0.2388], ["O", "8j", 0.1821, 0.3253, 0.1421]], "relaxed_in": "r²SCAN", "starting_structure": "a calculated one from the Alexandria database"}, "ground_state": {"method": "r²SCAN", "program": "dft", "energy_above_hull_meV_per_atom": 0, "magnetic_order": "none"}, "notes_on_the_results": {"notes": ["Without the coupling, the conduction edge at the zone-boundary point k = (0, 0, 0.5) has three levels within 264 meV. With it, the second pair of levels there lies 154 meV higher than the first, and the third 264 meV higher. The closest fit to one threefold level has a split-off energy of 12 meV. That doesn't count as a value, since they may be unrelated f levels of La.", "Without the coupling, the valence edge isn't a threefold level that lies clear of the other bands, so it gets no split-off energy."]}, "run_times": {"this_property": ["r²SCAN+SOC single point with band energies (14 atoms, 45 k-points, with a search for the band edges over many further k-points): 12 s on 16 vCPUs (AMD EPYC)."]}}